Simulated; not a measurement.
{"formula": "SrAlON", "space_group": "Pca2_1", "property": "lattice thermal conductivity", "of": {"temperature_K": 600}, "method": {"name": "the phonons' Boltzmann equation with three-phonon, four-phonon and isotope scattering, and wave-like tunnelling between branches, on forces from r²SCAN", "program": "The DFT code, phono3py 4.13 and FourPhonon 1.3, with our own scripts for the force constants", "known_error": "In our test of r²SCAN near 300 K on 7 crystals with such strongly damped phonons, it was typically a factor of 1.4 from the measured value, and mostly too low."}, "notes": ["The crystal is taken as perfectly ordered, and any mixing of its elements on one kind of site, as in a solid solution, would usually lower the conductivity, and greatly if their masses differ widely.", "The conductivity is a mean over directions, for the perfect lattice as it is at 0 K, whether or not that survives to this temperature.", "The force constants were fitted to the forces in 86 randomly displaced supercells, with Born charges found by perturbation theory with r²SCAN.", "The strongest bonds set the cubic forces' share, which says little of a loosely held atom.", "The carriers' medians are weighted by the heat that each mode carries, and that of the free path needn't be the product of the other two. These medians follow whichever modes still carry the heat, so more scattering can raise them.", "Branches are counted from the lowest at each wavevector.", "The phonons' mesh has 441 wavevectors, and a listed mode's share of the heat is that of all its equivalent wavevectors together. The modes nearest Γ also stand for the longer waves that the mesh misses, so their shares, and those of the lowest frequencies, depend on the mesh.", "Tunnelling between branches is in the conductivity, and is left out of the shares of the heat and of the medians.", "Wavevectors q are in the reciprocal axes of the conventional cell.", "The remaining notes are on the crystal's structure and ground state.", "The gap in r²SCAN is typically 20 to 30% too narrow, by our tests."], "caution": "Some of these results are doubtful; see the notes after them.", "values": {"conductivity_W_per_m_K": 2.2, "conductivity_by_axis_W_per_m_K": {"a": 2.2, "b": 1.7, "c": 2.8}, "isotopically_pure_conductivity_W_per_m_K": 2.2, "conductivity_in_100_nm_grains_W_per_m_K": 2.0, "conductivity_by_axis_within_one_100_nm_grain_W_per_m_K": {"a": 2.0, "b": 1.4, "c": 2.5}, "frequency_below_which_heat_is_carried_in_100_nm_grains_cm-1": {"50%": 105, "90%": 519}, "percent_of_heat_by_the_lowest_three_branches_in_100_nm_grains": 44, "lattice_thermal_diffusivity_mm2_per_s": 0.84, "isochoric_heat_capacity_MJ_per_m3_K": 2.67, "heat_carriers": {"median_free_path_nm": 3.1, "median_speed_km_per_s": 2.8, "median_lifetime_ps": 1.4, "percent_of_heat_capacity_that_carries_half_the_heat": 2.7}, "frequency_below_which_heat_is_carried_cm-1": {"50%": 68, "90%": 498}, "percent_of_heat_by_frequency_cm-1": {"0 to 100": 57, "100 to 200": 7, "200 to 300": 3, "300 to 400": 11, "400 to 500": 12, "500 to 600": 5, "over 600": 5}, "percent_of_heat_by_branch": {"1": 20, "2": 23, "3": 10, "4": 3, "5": 2, "6": 1, "7 to 48": 41}, "modes_that_carry_the_most_heat": [{"branch": 2, "at": "q = (0, 0, 1/9)", "equivalent_wavevectors": 2, "frequency_cm-1": 24, "speed_km_per_s": 3.3, "lifetime_ps": 44, "percent_of_heat": 4.3}, {"branch": 2, "at": "q = (0, 1/7, 0)", "equivalent_wavevectors": 2, "frequency_cm-1": 21, "speed_km_per_s": 3.2, "lifetime_ps": 39, "percent_of_heat": 3.3}, {"branch": 2, "at": "q = (1/7, 1/7, 0)", "equivalent_wavevectors": 4, "frequency_cm-1": 38, "speed_km_per_s": 3.5, "lifetime_ps": 15, "percent_of_heat": 3.1}, {"branch": 2, "at": "q = (1/7, 0, 0)", "equivalent_wavevectors": 2, "frequency_cm-1": 31, "speed_km_per_s": 3.3, "lifetime_ps": 23, "percent_of_heat": 2.9}, {"branch": 1, "at": "q = (0, 0, 1/9)", "equivalent_wavevectors": 2, "frequency_cm-1": 24, "speed_km_per_s": 3.3, "lifetime_ps": 29, "percent_of_heat": 2.8}, {"branch": 1, "at": "q = (0, 1/7, 1/9)", "equivalent_wavevectors": 4, "frequency_cm-1": 32, "speed_km_per_s": 3.3, "lifetime_ps": 13, "percent_of_heat": 2.1}, {"branch": 3, "at": "q = (0, 1/7, 0)", "equivalent_wavevectors": 2, "frequency_cm-1": 40, "speed_km_per_s": 6.1, "lifetime_ps": 6.1, "percent_of_heat": 1.8}, {"branch": 3, "at": "q = (0, 1/7, 1/9)", "equivalent_wavevectors": 4, "frequency_cm-1": 60, "speed_km_per_s": 5.6, "lifetime_ps": 3.8, "percent_of_heat": 1.8}], "heat_capacity_weighted_anharmonic_linewidth_percent_of_frequency": 6.0, "cubic_forces_at_classical_thermal_displacements_percent_of_harmonic": 21, "four_phonon_percent_of_heat_carrying_phonons_scattering": 14, "tunnelling_percent_of_conductivity": 27}, "structure": {"cell": {"a": 5.831, "b": 7.338, "c": 5.32}, "sites": [["Sr", "4a", 0.0543, 0.1718, 0], ["Al", "4a", 0.086, 0.593, 0.0047], ["O", "4a", 0.0012, 0.1638, 0.4882], ["N", "4a", 0.1367, 0.5443, 0.3428]], "relaxed_in": "r²SCAN", "starting_structure": "a calculated one from the Open Quantum Materials Database"}, "ground_state": {"method": "r²SCAN", "program": "dft", "energy_above_hull_meV_per_atom": 89, "magnetic_order": "none"}, "notes_on_the_results": {"notes": ["The conductivity would be 13% higher without four-phonon scattering, and unchanged in the relaxation-time approximation.", "Our own correction for the longest sound waves, which phono3py's mesh samples poorly, gives 9% of the conductivity.", "The grains' walls are taken to scatter every phonon. The conductivity in grains includes 0.60 W/(m K) of tunnelling, which was calculated again with the walls' scattering added to the modes' widths. The values by axis within one grain include tunnelling.", "Tunnelling isn't calculated again for the mean values without four-phonon scattering and with one isotope of each element, but is held at 0.60 W/(m K).", "By the fitted force constants, the lowest optical mode at Γ is 66 cm⁻¹, moving the atoms mostly along b, with 69% of its kinetic energy on Sr, 13% on N and 11% on Al; and the lowest mode of the waves that double the cell, at q = (1/2, 0, 0), is 26 cm⁻¹, with 81% of its kinetic energy on Sr and 14% on O. Under 40 cm⁻¹ the fit can be off by tens of cm⁻¹, and can hide a weak instability. A mode can be low because its atoms are heavy, so these shares needn't show which atom is held most loosely.", "At 600 K its phonons are strongly damped. Heat then also shifts their frequencies, which is left out, and can change the value by a third or more.", "A separate calculation of its harmonic spectrum, by frozen waves, found no imaginary mode at its own wavevectors."]}, "run_times": {"this_property": ["Drawing of randomly displaced supercells: 2 s on 4 vCPUs (AMD EPYC).", "r²SCAN single point, 60 runs: from 6 s (80 atoms, 3 k-points) to 29 s (80 atoms, 6 k-points) on 16 vCPUs (Intel Xeon), summing to 15 min.", "r²SCAN single point, 30 runs: from 9 s (48 atoms, 6 k-points) to 36 s (48 atoms, 2×2×2 k-mesh) on 4 vCPUs, summing to 11 min.", "r²SCAN DFPT permittivity and Born charges with their ground state (16 atoms, 72 k-points, further k-points of its own for the field's response): 17 s on 16 vCPUs (Intel Xeon).", "phono3py and FourPhonon, phonon Boltzmann transport with three-phonon scattering and randomly sampled four-phonon processes, after a fit of force constants to given forces (16 atoms, 441 three-phonon q-points): 3.5 min on 16 vCPUs (AMD EPYC).", "Together these used 5.7 vCPU-hours."]}}